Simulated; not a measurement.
{"formula": "Tl2RuBr2F4", "space_group": "P-1", "property": "relaxed structure and formation energy", "method": {"name": "r²SCAN", "program": "our DFT code", "known_error": "On oxides and halides in our tests, it missed measured formation enthalpies by 0.07 eV per atom and volumes by 1% on average. Its competing phases and elements may have used any of our builds. Put on one zero, their energies agreed within 0.13 meV per atom in nine of ten, but about one magnetic run in fifty ended in another state."}, "notes": ["A learned potential took the relaxation's first steps, and DFT finished it. No distortion of lower symmetry was looked for, except any that an order of spins or orbitals brings, so the crystal may be unstable against one.", "The values with spin–orbit coupling rest on a further run, with no atom moved and the spins started along c. All the others leave it out. In our tests on six compounds, our DFT code and VASP differed by 0.01 eV per atom on average in the coupling's effect on the formation energy.", "The hull is built from a list of measured and predicted phases of these elements, in the same method. Most of those were relaxed by a learned potential and then loosely by DFT, which in a few left the potential's cell as it was.", "In our tests the cohesive energies of 22 transition metals missed by 0.4 eV per atom on average, and a compound carries its elements' errors in proportion.", "Without spin–orbit coupling, which lowers free atoms of Tl, Pb, Bi and Po, the cohesive energy is too high.", "A label such as F1 counts that element's sites, in the structure's order.", "The formation energy is relative to hcp Tl, hcp Ru, solid Br₂ and F₂ molecules.", "Our list of phases has no other structure of this formula, so none was compared.", "Its gap is called direct or indirect in the zone of the magnetic cell, which is 4 times as large as the crystal's primitive cell and folds its bands.", "The magnetic orders were compared without spin–orbit coupling, which is strong on Ru, and can change which is lowest.", "r²SCAN can choose the wrong magnetic order, or give one to a crystal that really has none."], "caution": "Some of these results are doubtful; see the notes after them.", "values": {"formation_energy_eV_per_atom": -1.613, "energy_above_hull_meV_per_atom": 0, "cohesive_energy_eV_per_atom": 3.46, "band_gap_eV": 0.47, "gap_is_direct": false, "least_direct_gap_eV": 0.48, "density_g_per_cm3": 5.75, "volume_Å3_per_atom": 23.93, "magnetic_order": "antiferromagnetic", "kind_of_order_is_decided_in_this_method": true, "net_moment_μB_per_formula_unit": 0.0, "formation_energy_with_spin_orbit_eV_per_atom": -1.571, "band_gap_with_spin_orbit_eV": 0.46, "dimensions_of_bonding": 3, "is_polar": false, "nearest_neighbours_Å": {"Ru–F": 1.89, "Ru–Br": 2.5, "Tl–F": 2.66}, "neighbours": {"Tl": "4 F at 2.66 to 2.87 Å and 4 Br at 3.40 to 3.60 Å", "Ru": "4 F (2 at 1.89 and 2 at 1.96 Å) and 2 Br at 2.50 Å [RuF₄Br₂ octahedron]", "Br": "1 Ru at 2.50 Å and 4 Tl at 3.40 to 3.60 Å", "F1": "1 Ru at 1.89 Å and 2 Tl at 2.78 and 2.87 Å", "F2": "1 Ru at 1.96 Å and 2 Tl at 2.66 and 2.72 Å"}, "lowest_mixture_of_other_formulas": [{"formula": "Tl2RuF6", "space_group": "P-3m1", "share_of_atoms": 0.667, "formation_energy_eV_per_atom": -2.069, "structure_is_from": "OQMD"}, {"formula": "Tl2RuBr6", "space_group": "P2_1/c", "share_of_atoms": 0.333, "formation_energy_eV_per_atom": -0.699, "structure_is_from": "Alexandria"}], "energy_above_that_mixture_meV_per_atom": -1}, "structure": {"cell": {"a": 6.309, "b": 6.494, "c": 6.591, "alpha": 92.61, "beta": 115.16, "gamma": 113.99}, "sites": [["Tl", "2i", 0.4924, 0.2811, 0.7281], ["Ru", "1a", 0, 0, 0], ["Br", "2i", 0.0732, 0.7519, 0.7629], ["F", "2i", 0.2533, 0.9807, 0.2757], ["F", "2i", 0.2818, 0.2808, 0.0015]], "relaxed_in": "r²SCAN", "before_relaxation": {"source": "a calculated one from the Alexandria database", "space_group": "I4/mmm", "cell": {"a": 6.838, "c": 8.908}, "sites": [["Tl", "4d", 0, 0.5, 0.25], ["Ru", "2a", 0, 0, 0], ["Br", "4e", 0, 0, 0.2802], ["F", "8h", 0.2022, 0.2022, 0]]}}, "notes_on_the_results": {"notes": ["The crystal's relaxation began in space group I4/mmm with 9 atoms in the primitive cell, and didn't keep that symmetry.", "Through its 4 Br and 4 F, Tl shares edges with 6 Tl and 4 Ru, and corners with 4 Tl. Through its 2 Br and 4 F, Ru shares edges with 8 Tl.", "Spin–orbit coupling changes the gap by at most a third, and on average narrows the direct gaps by under a third of the least one, so the bands are taken not to be inverted by it. Its band edges weren't searched for again with spin–orbit coupling, so its gap with that may be too wide.", "Without a U, the gap in r²SCAN of a compound with moments on an open d shell can be several times too narrow."]}, "run_times": {"relaxation_and_ground_state": ["The learned potential PET-MAD, first guess at the structure, which DFT may not use (9 atoms): 13 s on 4 vCPUs (Intel Xeon).", "Our DFT code, r²SCAN single point, 6 runs (spin-polarised): from 20 s (9 atoms, 75 k-points) to 86 s (18 atoms, 72 k-points, light settings) on 4 vCPUs (Intel Xeon), summing to 3.7 min.", "Our DFT code, r²SCAN relaxation, 2 runs (9 atoms, spin-polarised): 22 s (8×8×8 k-mesh, 2 steps) and 24 s (192 k-points, 7 steps) on 16 vCPUs (AMD EPYC).", "Our DFT code, r²SCAN single point, 6 runs (9 atoms): from 12 s (144 k-points, light settings) to 36 s (5×5×5 k-mesh, spin-polarised, light settings) on 4 vCPUs (Intel Xeon), summing to 2.5 min.", "Our DFT code, r²SCAN single point, 10 runs (spin-polarised, light settings): from 8 s (18 atoms, 72 k-points) to 60 s (36 atoms, 48 k-points) on 16 vCPUs (Intel Xeon), summing to 4.6 min.", "Our DFT code, r²SCAN relaxation, 15 runs (spin-polarised): from 14 s (9 atoms, 5×5×5 k-mesh, 8 steps) to 11 min (36 atoms, 60 k-points, 18 steps) on 16 vCPUs (Intel Xeon), summing to 30 min.", "Our DFT code, r²SCAN relaxation, unconverged, 3 runs (spin-polarised): from 3.8 min (18 atoms, 96 k-points, 30 steps) to 24 min (36 atoms, 60 k-points, 32 steps) on 16 vCPUs (Intel Xeon), summing to 34 min.", "Our DFT code, r²SCAN single point with band energies, 4 runs (36 atoms, spin-polarised): from 39 s (16 k-points, bands at 15 k-points) to 4.5 min (48 k-points, bands at 105 k-points) on 16 vCPUs (Intel Xeon), summing to 9.1 min.", "Our DFT code, r²SCAN+SOC single point with band energies (36 atoms, 16 k-points, bands at 15 k-points): 3.5 min on 16 vCPUs (AMD EPYC).", "Together these used 22 vCPU-hours."]}}